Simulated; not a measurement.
{"formula": "SnV2Cl6", "space_group": "C2/m", "property": "Mössbauer parameters", "of": {"nucleus": "119Sn"}, "method": {"name": "r²SCAN+rVV10", "program": "dft", "known_error": "In our tests its isomer shifts missed 27 measured ones by 0.12 mm/s on average, and its splittings were typically a quarter off, and too large for tin(II)."}, "notes": ["The parameters are for atoms at rest. Velocities are for the γ ray of 23.87 keV. They are calculated without the U, on the structure and in the magnetic order that r²SCAN+U+rVV10 gave. The splitting has the sign of eQVzz, for the excited level's tabulated quadrupole moment Q of −132 mb (Stone, IAEA, INDC(NDS)-0833, 2021).", "The hyperfine field rests on the calculated magnetic order, leaves out its orbital and dipolar parts, and isn't given as a value. At Sb in Pd₂MnSb it was 15% too large (Phys. Rev. C 13, OSTI 7362589).", "The isomer shift is against CaSnO₃ or SnO₂, from the density at the nucleus by a straight line that is fitted to the measured shifts of 27 sites. How well it ranks similar crystals hasn't been tested.", "Spin–orbit coupling is left out, which can move the gradients at and beside Sn. In our tests it moved some heavy elements' by next to nothing, and Bi's in Bi₂Se₃ by over half.", "The gradients are those of the magnetic state, whose order, uneven filling of the orbitals or slight distortion can give a site a gradient or an asymmetry that the structure's symmetry forbids.", "Where the asymmetry is near 1, the signs and Vzz's axis say little.", "The remaining notes are on the crystal's structure and ground state.", "In our tests on five chlorides and bromides, the gap in r²SCAN with a U was up to 1.5 eV too narrow.", "r²SCAN+U+rVV10 can choose the wrong magnetic order, or give one to a crystal that really has none."], "values": {"sites": {"Sn": {"isomer_shift_mm_per_s": 4.37, "quadrupole_splitting_mm_per_s": -0.49, "Vzz_1e21_V_per_m2": 5.34, "asymmetry": 0.81, "Vzz_axis": "at 71° to its shortest bond (to Cl)", "contact_hyperfine_field_T": null}}}, "structure": {"cell": {"a": 13.605, "b": 3.743, "c": 8.847, "beta": 101.32}, "sites": [["Sn", "2a", 0, 0, 0], ["V", "4i", 0.3249, 0, 0.6538], ["Cl", "4i", 0.0489, 0, 0.3283], ["Cl", "4i", 0.3015, 0, 0.367], ["Cl", "4i", 0.3429, 0, 0.9402]], "relaxed_in": "r²SCAN+U+rVV10 (U = 1 eV on V)", "starting_structure": "a calculated one from the Alexandria database"}, "ground_state": {"method": "r²SCAN+U+rVV10", "program": "dft", "energy_above_hull_meV_per_atom": 61, "magnetic_order": "antiferromagnetic"}, "notes_on_the_results": {"notes": ["At Sn the calculation gives a contact hyperfine field of zero.", "By Löwdin's projections, Sn's valence shell holds 1.96 s and 1.33 p electrons, of which the p orbital along the axis of Vzz holds 0.40 electrons, and the two across it 0.47 each on average. These counts move charge from anions to cations, so they compare only between sites with like neighbours, and to about 0.03 electron. In our tests an imbalance of under 0.2 electron followed the gradient poorly. In a few test crystals an s electron was worth about +3.6 mm/s of shift, and a p electron −0.4."]}, "run_times": {"this_property": ["r²SCAN+rVV10 single point (9 atoms, 48 k-points, spin-polarised): 24 s on 4 vCPUs (Intel Xeon).", "r²SCAN+rVV10 single point (9 atoms, 200 k-points, spin-polarised): 16 s on 16 vCPUs (Intel Xeon).", "r²SCAN+rVV10 single point with electric field gradients (9 atoms, 200 k-points, spin-polarised): 44 s on 16 vCPUs (Intel Xeon).", "r²SCAN+rVV10 single point (9 atoms, 200 k-points, spin-polarised): 28 s on 16 vCPUs (Intel Xeon).", "Together these used 25 vCPU-minutes."]}}